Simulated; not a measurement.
{"step": "Si• + H₂ → Si–H + H", "site": "a dangling bond on Si, backed by three O", "place": "4.8 Å into the amorphous SiO₂ from interface 2, Si(111) under SiO₂", "stack": "SiO₂ on Si(111)", "series": ["the step X• + H₂ → X–H + H (X is the site's own atom), at the dangling bonds in a stack of SiO₂ on Si(111)"], "model": "The clean cell has 273 atoms and is 11.5 × 13.3 Å in the plane. It repeats 18 Å of Si and 12 Å of amorphous SiO₂, with no vacuum. In the plane the Si has r²SCAN's lattice constant (a = 5.444 Å). The film is one small, fully bonded network of about 2.3 g/cm³, which stands in for the glass. The channel's atoms with one, two and three bonds to O number 10, 1 and 0 at interface 1, and 10, 0 and 0 at interface 2. The cell is one of 48 networks that were annealed by switching bonds under a model of springs, with six H atoms on chosen sorts of site. The learned potential PET-MAD relaxed the lowest, and r²SCAN chose among eight for a low energy, a clean gap, a small field in the channel and a usual density. The cell was aged until 47 anneals and pushes with PET-MAD proposed nothing that r²SCAN put 0.01 eV lower. r²SCAN then relaxed its atoms and its period. A real interface has many local structures, and this is only one.", "method": "Plane-wave PAW DFT in our DFT code, with waves that fade out about a cutoff of 510 eV and end at 561, the one k-point (¼, ¼, ¼) and 0.01 eV of Gaussian smearing. A model of springs sketched routes for this step, with its possible partners and the sides from which they meet. PET-MAD and another learned potential followed those, and proposed 4 routes. The meta-GGA r²SCAN took a single point at each one's top, and relaxed the ends of each, with all atoms free in a fixed lattice. It ran a climbing-image nudged elastic band of five inner images on 4 of them, and the one with about the lowest top is given, with a preference for the named bonds and for low ends. The screened hybrid HSE06 then relaxed that route's ends and band again. The values in the double range-separated hybrid HISS and the long-range corrected hybrid LC-ωPBE are single points on HSE06's structures. The values in r²SCAN+rVV10 and the GGA RPBE are single points on r²SCAN's structures. The periodic images of each stage's fitted dipole are removed by this study's own model of layered dielectrics. Every functional's start, top and end were solved with a search for lower electronic states. This is one step at one site of one model, and another mechanism can be lower. The energies have no vibrations, tunnelling or temperature.", "known_errors": "Against 10 measured activation energies of H₂'s reaction with dangling bonds and of the H's loss, with zero-point terms, HSE06 was 0.35 eV off on average (16% of their size). That missed our marks, but beat predicting no change between like cases. The others' mean misses were: HISS 0.36 eV (17%), r²SCAN 0.39 eV (18%). At the Si and Ge of a channel, its barriers counted from H₂ in the gas were on average 0.33 eV too low (21%), and its energies to free an H atom 0.48 eV too high (18%). Some of the measured barriers count from H₂ dissolved in the oxide, which could move that first error by 0.1 eV (6%) either way. Those are all in Si, SiGe, SiC or SiO₂, and no other material's, passivant's or step's energy was checked. In 162 cases drawn at random, a wider search from another seed found a top over 0.1 eV lower in r²SCAN for 11, by up to 1.05 eV (65% of its barrier). In 124 cases, VASP's r²SCAN barrier on the same structures differed by 0.01 eV on average (0.9%). A site alone was relaxed once from the clean stack's structure, with no search for lower forms. ", "conventions": "The reaction energy is the end's less the start's. Each is this route's own local minimum, with the reactants or the products side by side, and their lowest form can lie well under it. Atoms keep their numbers in the clean stack, but for added ones and the site's own H, which follow those, and z runs across the layers. Each near atom is given in one periodic image, so a bond may cross the cell's edge. An IAO charge is an atom's charge in our DFT code's intrinsic atomic orbitals.", "bonds_in_HSE06": {"broken": ["H274–H275"], "formed": ["Si150–H274"]}, "barrier_eV": {"HSE06": 0.36, "HISS": 0.38, "LC-ωPBE": 0.43, "r²SCAN": 0.35, "r²SCAN+rVV10": 0.35, "RPBE": 0.43}, "reverse_barrier_eV": {"HSE06": 0.23, "HISS": 0.32, "LC-ωPBE": 0.35, "r²SCAN": 0.15, "r²SCAN+rVV10": 0.16, "RPBE": 0.15}, "reaction_energy_eV": {"HSE06": 0.13, "HISS": 0.07, "LC-ωPBE": 0.09, "r²SCAN": 0.2, "r²SCAN+rVV10": 0.19, "RPBE": 0.27}, "eV over the neutral dangling bond alone and H₂ in the gas": {"start": {"HSE06": 0.18, "HISS": 0.16, "LC-ωPBE": 0.19, "r²SCAN": 0.11, "r²SCAN+rVV10": 0.01, "RPBE": 0.38}, "top": {"HSE06": 0.54, "HISS": 0.54, "LC-ωPBE": 0.62, "r²SCAN": 0.46, "r²SCAN+rVV10": 0.37, "RPBE": 0.81}, "end": {"HSE06": 0.31, "HISS": 0.23, "LC-ωPBE": 0.28, "r²SCAN": 0.31, "r²SCAN+rVV10": 0.21, "RPBE": 0.65}}, "eV over the neutral passivated site alone and a free H atom": {"start": {"HSE06": -0.08, "HISS": -0.03, "LC-ωPBE": -0.04, "r²SCAN": -0.27, "r²SCAN+rVV10": -0.34, "RPBE": -0.12}, "top": {"HSE06": 0.28, "HISS": 0.36, "LC-ωPBE": 0.4, "r²SCAN": 0.08, "r²SCAN+rVV10": 0.01, "RPBE": 0.31}, "end": {"HSE06": 0.05, "HISS": 0.04, "LC-ωPBE": 0.05, "r²SCAN": -0.07, "r²SCAN+rVV10": -0.15, "RPBE": 0.15}}, "reaction_energy_between_the_separated_parts_eV": {"HSE06": 0.26, "HISS": 0.19, "LC-ωPBE": 0.22, "r²SCAN": 0.38, "r²SCAN+rVV10": 0.36, "RPBE": 0.5}, "agreement_of_the_functionals": {"spread_of_the_barrier": "0.08 eV, or 22% of HSE06's barrier", "all_give_the_reaction_energy_one_sign": true}, "paths": {"HSE06": {"distance_along_it_angstrom": [0.0, 1.53, 3.4, 4.46, 5.94, 7.81, 10.3], "uncorrected_energy_eV": [0.0, 0.08, 0.06, 0.03, 0.36, 0.27, 0.13], "lengths_angstrom": {"Si150–H274": [3.11, 3.3, 3.21, 2.74, 1.6, 1.46, 1.46], "H274–H275": [0.74, 0.74, 0.74, 0.74, 1.09, 2.63, 4.01]}}, "r²SCAN": {"distance_along_it_angstrom": [0.0, 1.39, 3.41, 4.72, 6.32, 8.4, 10.83], "uncorrected_energy_eV": [0.0, 0.07, 0.09, 0.02, 0.35, 0.3, 0.2], "lengths_angstrom": {"Si150–H274": [3.15, 3.29, 3.25, 2.84, 1.61, 1.46, 1.46], "H274–H275": [0.74, 0.75, 0.74, 0.74, 1.07, 2.71, 4.14]}}}, "hydrogen's_vibrations_in_r²SCAN": {"moving_atoms_with_all_others_held": ["H274", "H275"], "harmonic_modes_per_cm": {"start": [227, 245, 328, 336, 467, 4440], "top": ["1007i", 296, 506, 896, 966, 1267], "end": [125, 194, 322, 833, 877, 2305], "H₂ in the gas": [4437]}, "zero_point_energy_to_add_eV": {"barrier": {"H": -0.131, "D": -0.093}, "top_over_H₂_in_the_gas": {"H": -0.03, "D": -0.02}, "reverse_barrier": {"H": -0.045, "D": -0.032}, "reaction_energy": {"H": -0.086, "D": -0.061}}}, "rates": {"about": "Estimates as (kT/h) exp(−barrier/kT), with any zero-point term above, and with no entropy or tunnelling. They are for atoms that already lie as at that end, so the supply of a reactant isn't in them. A barrier under 0.15 eV has none, nor has a path with no top between its ends, or an end that is held or that lies over a dip. The isotope ratio is from the harmonic partition functions of the modes above. An error of 0.1 eV is a factor of 18 at 125 °C, and of 6 at 400 °C.", "forward at 125 °C": {"log10_per_second": {"HSE06": 10.0, "HISS": 9.8, "LC-ωPBE": 9.1, "r²SCAN": 10.1, "r²SCAN+rVV10": 10.1, "RPBE": 9.1}, "spread_in_decades": 1.0, "rate_over_that_with_D_for_every_moving_H": 5.1}, "forward at 400 °C": {"log10_per_second": {"HSE06": 11.4, "HISS": 11.3, "LC-ωPBE": 10.9, "r²SCAN": 11.5, "r²SCAN+rVV10": 11.5, "RPBE": 10.9}, "spread_in_decades": 0.6, "rate_over_that_with_D_for_every_moving_H": 3.0}, "reverse at 125 °C": {"log10_per_second": {"HSE06": 10.6, "HISS": 9.4, "LC-ωPBE": 9.1}, "spread_in_decades": 1.5, "rate_over_that_with_D_for_every_moving_H": 2.1}, "reverse at 400 °C": {"log10_per_second": {"HSE06": 11.8, "HISS": 11.1, "LC-ωPBE": 10.9}, "spread_in_decades": 0.9, "rate_over_that_with_D_for_every_moving_H": 1.8}}, "electrons_in_HSE06": {"gap of Si, eV": 1.13, "start": {"iao_charges": {"H274": 0.02, "H275": -0.02, "Si150": 1.39}, "hirshfeld_spins": {"Si150": 0.67}, "localised orbitals over the valence edge of Si": [{"eV": -0.71, "spin": "up", "filling": 1.0, "largest_shares": {"Si150": 0.56, "O242": 0.09}}]}, "top": {"iao_charges": {"H274": -0.13, "H275": -0.04, "Si150": 1.56}, "hirshfeld_spins": {"H275": 0.47, "Si150": 0.23, "H274": 0.09}, "localised orbitals over the valence edge of Si": [{"eV": -0.45, "spin": "up", "filling": 1.0, "largest_shares": {"H275": 0.46, "H274": 0.19, "Si150": 0.15}}]}, "end": {"iao_charges": {"H274": -0.17, "H275": 0.01, "Si150": 1.57}, "hirshfeld_spins": {"H275": 0.84}, "localised orbitals over the valence edge of Si": [{"eV": -2.99, "spin": "up", "filling": 1.0, "largest_shares": {"H275": 0.57}}]}}, "ends_in_HSE06": {"start": [{"atom": "H274", "bonds_angstrom": {"H275": 0.742}}, {"atom": "H275", "bonds_angstrom": {"H274": 0.742}}, {"atom": "Si150", "bonds_angstrom": {"O254": 1.611, "O210": 1.626, "O242": 1.639}, "bond_angles_degrees": [104.5, 109.3, 110.9]}], "end": [{"atom": "H274", "bonds_angstrom": {"Si150": 1.461}}, {"atom": "H275", "bonds_angstrom": {}}, {"atom": "Si150", "bonds_angstrom": {"H274": 1.461, "O254": 1.605, "O210": 1.619, "O242": 1.631}, "bond_angles_degrees": [104.8, 108.5, 109.3, 110.0, 111.5, 112.7]}]}, "near_atoms_in_HSE06_angstrom": {"start": {"H275": [-0.38, 2.02, 1.63], "H274": [-0.42, 2.0, 0.89], "O231": [-1.91, -1.12, 1.09], "O230": [0.75, 2.28, -1.16], "Si150": [1.87, 0.14, 1.87], "O203": [2.12, 0.03, -1.82], "O253": [2.32, -2.05, -0.23], "O210": [3.05, 0.69, 0.91], "Si180": [-1.72, -0.92, 2.69], "O242": [2.35, -1.37, 2.29], "O206": [-0.31, -1.59, 3.13], "O222": [-1.77, 0.63, 3.12], "O267": [-2.66, 2.48, -0.42], "O254": [1.74, 1.04, 3.2], "Si176": [3.04, -2.33, 1.18], "Si157": [1.19, 3.83, -0.93], "O241": [0.44, 4.54, 0.29], "Si172": [4.56, 1.14, 0.62], "Si164": [-1.97, 1.8, 4.21], "O261": [-2.15, -4.47, -0.33], "O207": [-0.78, 2.85, 4.03], "O269": [2.89, -3.89, 1.5], "Si177": [0.07, -2.62, 4.32], "O251": [-2.03, 4.53, 1.0], "Si168": [2.27, 2.1, 4.27], "Si163": [-0.61, 5.23, 1.27], "O212": [1.38, -3.52, 4.02], "O190": [-0.16, 5.08, 2.82], "O245": [-0.84, -6.53, 0.87]}, "top, those over 0.1 Å from the start": {"H275": [0.0, 0.0, 0.0], "H274": [0.59, 0.15, 0.9]}, "end, those over 0.1 Å from the start": {"H275": [0.05, -3.74, 1.18], "H274": [0.61, 0.23, 1.11]}}, "other_routes_in_r²SCAN": ["Its top lies 0.38 eV over the given one's.", "Its top lies 0.00 eV over the given one's.", "Its top lies 0.00 eV over the given one's."], "run_times": ["r²SCAN relaxation in our DFT code (273 atoms): 68 s on 16 vCPUs (AMD EPYC).", "r²SCAN single point with a search for lower states in our DFT code, 5 runs (272 to 274 atoms): 159 to 511 s each on 16 vCPUs (AMD EPYC, AMD EPYC 9755, AMD EPYC 9R45, Intel Xeon, Intel Xeon 6975P-C).", "sketches of the reaction's routes from a model of springs: 4 s on 2 vCPUs (Intel Xeon).", "searches for saddles and their ends with a learned potential, and not DFT (274 atoms): 102 s on one shared H100.", "r²SCAN single point in our DFT code, 4 runs (274 atoms): 73 to 170 s each on 16 vCPUs (AMD EPYC, Intel Xeon).", "r²SCAN relaxation of a reaction's end in our DFT code, 9 runs (272 to 274 atoms): 127 to 892 s each on 16 vCPUs (AMD EPYC, Intel Xeon).", "search of the reaction's routes with the learned potential PET-MAD (274 atoms): 866 s on 16 vCPUs (Intel Xeon).", "r²SCAN elastic band in our DFT code, 4 runs (274 atoms): 1,269 to 7,800 s each on 32 vCPUs (AMD EPYC, AMD EPYC 9755, Intel Xeon).", "HSE06 relaxation in our DFT code (273 atoms): 340 s on 16 vCPUs (AMD EPYC).", "HSE06 single point with a search for lower states in our DFT code (273 atoms): 35 s on one H200.", "HSE06 relaxation of a reaction's end in our DFT code, 2 runs (272 to 274 atoms): 744 to 1,369 s each on 16 vCPUs (AMD EPYC, Intel Xeon).", "HSE06 relaxation of a reaction's end in our DFT code (274 atoms): 23 s on one H100.", "HSE06 elastic band in our DFT code (274 atoms): 11,513 s on 32 vCPUs (Intel Xeon).", "HSE06 single point with a search for lower states in our DFT code, 4 runs (272 to 274 atoms): 673 to 1,420 s each on 32 vCPUs (AMD EPYC, Intel Xeon).", "HISS single point with a search for lower states in our DFT code, 4 runs (272 to 274 atoms): 585 to 1,512 s each on 32 vCPUs (AMD EPYC, AMD EPYC 9755).", "HISS single point with a search for lower states in our DFT code (273 atoms): 85 s on one H200.", "RPBE single point with a search for lower states in our DFT code, 5 runs (272 to 274 atoms): 81 to 258 s each on 16 vCPUs (AMD EPYC, Intel Xeon, Intel Xeon 6975P-C).", "r²SCAN+rVV10 single point with a search for lower states in our DFT code, 5 runs (272 to 274 atoms): 128 to 367 s each on 16 vCPUs (AMD EPYC, Intel Xeon).", "LC-ωPBE single point with a search for lower states in our DFT code, 4 runs (272 to 274 atoms): 3,097 to 5,240 s each on 32 vCPUs (AMD EPYC 9755, Intel Xeon).", "LC-ωPBE single point with a search for lower states in our DFT code (273 atoms): 81 s on one H200.", "r²SCAN displacements of hydrogen in our DFT code, 3 runs (274 atoms): 1,326 to 3,368 s each on 16 vCPUs (AMD EPYC 9755, Intel Xeon, Intel Xeon 6975P-C)."]}